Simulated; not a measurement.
{"formula": "Pd2TiIn", "space_group": "Fm-3m", "property": "relaxed structure and ground state", "method": {"name": "AM05", "program": "VASP 6.6.1", "in_general": "The crystal is relaxed with density functional theory in VASP, a plane-wave PAW code, using AM05, a GGA functional, with spin. DFT starts from a learned potential's guess (PET-MAD or PET-OMat) where that lies near the starting structure, and from the starting structure too where the guess goes far. A few collinear magnetic orders are tried wherever a moment survives, and the relaxation keeps the starting symmetry unless such an order lowers it. All this is at 0 K, for perfectly ordered crystals, without zero-point energy, spin–orbit coupling, a Hubbard U or long-range dispersion forces. VASP gives the energies, forces and stresses, and our own optimiser moves the atoms and the cell, with the stress corrected for the finite cutoff."}, "values": {"volume_Å3_per_atom": 16.04, "density_g_per_cm3": 9.72, "formation_energy_eV_per_atom": -0.604, "band_gap_eV": 0.0, "magnetic_order": "none"}, "structure": {"cell": {"a": 6.355}, "sites": [["Pd", "8c", 0.25, 0.25, 0.25], ["Ti", "4a", 0, 0, 0], ["In", "4b", 0.5, 0.5, 0.5]], "relaxed_in": "AM05", "starting_structure": "a calculated one from the Materials Cloud three-dimensional crystals database, as copied in the data set Massive Atomic Diversity", "before_relaxation": {"space_group": "Fm-3m", "cell": {"a": 6.359}, "sites": [["Pd", "8c", 0.25, 0.25, 0.25], ["Ti", "4a", 0, 0, 0], ["In", "4b", 0.5, 0.5, 0.5]]}}, "notes_on_the_results": {"notes": ["Relaxed Pd₂TiIn: space group Fm-3m, 4 atoms in the primitive cell, 16.04 Å³ per atom, 9.72 g/cm³", "Neighbours: Pd has 4 In at 2.75 Å, 4 Ti at 2.75 Å and 6 Pd at 3.18 Å. Ti has 8 Pd at 2.75 Å and 6 In at 3.18 Å. In has 8 Pd at 2.75 Å and 6 Ti at 3.18 Å.", "Formation energy: −0.604 eV per atom, from fcc Pd (space group Fm-3m), ω-Ti (space group P6/mmm; AM05 puts this form 16 meV per atom lower than hcp Ti) and tetragonal In (space group I4/mmm).", "Magnetism: no moments. No lower state came from starting with parallel or opposed spins.", "Band gap (AM05): none, so it is a metal. The density of states at the Fermi level, averaged over about 0.1 eV, is 0.87 per eV per atom."]}, "run_times": {"this_calculation": ["VASP, AM05 single point, 10 runs (light settings): from 15 s (4 atoms, 432 k-points) to 1.8 min (8 atoms, 216 k-points, spin-polarised) on 16 vCPUs, summing to 7.5 min.", "The learned potential PET-OMat, finite-difference Hessian to precondition DFT's relaxation, 2 runs (4 atoms): 7 s each on 4 vCPUs (Intel Xeon).", "VASP, AM05 relaxation, 2 runs (4 atoms, 3 steps): 54 s (7×7×7 k-mesh) and 1.9 min (12×12×12 k-mesh) on 16 vCPUs (AMD EPYC).", "VASP, AM05 single point with band energies (4 atoms, 9×9×9 k-mesh, bands at 72 k-points): 35 s on 16 vCPUs (AMD EPYC).", "Together these used 2.9 vCPU-hours."]}}